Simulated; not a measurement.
{"material": "amorphous Sn₅₅In₂₄Hf₁₄Zn₇ oxide", "family": "amorphous oxide semiconductors", "design": {"base": "Sn", "second": "Zn", "second_percent": 7, "third": "In", "third_percent": 24, "fourth": "Hf", "fourth_percent": 14}, "nominal_atomic_percent": {"Hf": 4.98, "In": 8.54, "O": 64.41, "Sn": 19.57, "Zn": 2.49}, "method": "One cell of this glass, which learned potentials quenched from the melt and DFT then relaxed. One cell's values scatter about the glass's. Springs kept the hot anions from pairing. So fast a quench leaves more disorder than a real glass has, and the composition may really crystallise or unmix. VASP then calculated the cells in r²SCAN+rVV10 at one k-point, without spin. A cell counts as relaxed if no force is over 0.15 eV/Å. A learned potential proposes how the ions follow a strain or a field, and directions in which it slides are pinned. That can leave one cell's modulus a fifth too high. The moduli are Voigt's averages, an upper bound. Neighbours are counted within 1.32 times the cation's usual distance to its three nearest anions, and their means are over the cations. The mean bond length averages each kind of bond's median. The formation energy is from the elements' crystals and molecules, whose runs had their own cutoff and k-meshes, with no correction. The electrons' responses are plain r²SCAN's. ε∞ is from our DFT code, by perturbation theory on a 3×3×3 mesh, with the cells as VASP had relaxed them. The ions' part of κ is VASP's, with Born charges from a finite field at one k-point. The spectrum is VASP's, of independent electrons on a 3×3×3 mesh, with the empty bands raised by HSE06's shift. Tauc's line is fitted where α is 30,000 to 200,000 per cm, and no gap is given where it ends well below the cells' lowest transitions. The index is at 633 nm, from our DFT code's ε∞, with that spectrum's dispersion.", "check_against_measurements": {"summary": "Against measurements on dense films and bulk glasses of oxides and oxynitrides, this method's mean error, and its root-mean-square error in a change, were: density 1% low and 5% (45 cases); Young's modulus 18% low and 21% (29 cases); index 1% high and 3% (34 cases); dielectric constant κ 3% low and 37% (76 cases); Tauc gap 13% low and 23% (31 cases, and 1 with no value). Over amorphous materials of all sorts, they were 1% high and 2% for 50 bond lengths, and 1% high and 13% for 53 coordination numbers. No formation energy or thermal conductivity was compared. Those cases had ε∞ from VASP's finite field at one k-point, so the index and κ with our DFT code's ε∞ haven't been compared with measurements.", "properties": {"density": {"bar": "met", "least_change_taken_as_resolved": "12%"}, "Young's modulus": {"bar": "missed, with an error in a change of 21% (23% among films), against a bar of 11% and 64% for predicting no change", "least_change_taken_as_resolved": "26%"}, "refractive index": {"bar": "missed, with an error in a change of 4.1% among films, against a bar of 3.5% and 19% for predicting no change", "least_change_taken_as_resolved": "7%"}, "dielectric constant κ": {"bar": "missed, with an error in a change of 37% (45% among films), against a bar of 15% and 90% for predicting no change", "least_change_taken_as_resolved": "57%"}, "mean bond length": {"bar": "missed, with an error in a change of 2.7% among films, against a bar of 2% and 22% for predicting no change", "least_change_taken_as_resolved": "4%"}, "mean coordination number": {"bar": "missed, with an error in a change of 13% (15% among films), against a bar of 10% and 69% for predicting no change", "least_change_taken_as_resolved": "17%"}}}, "atoms_in_the_cell": {"Hf": 5, "In": 8, "O": 63, "Sn": 19, "Zn": 3}, "density_g_per_cm3": 6.95, "youngs_modulus_gpa": 128.253, "mean_coordination": 5.771, "mean_bond_length_angstrom": 2.094, "formation_energy_ev_per_atom": -2.056, "static_dielectric_constant": 14.638, "refractive_index": 2.103, "tauc_gap_ev": 2.814, "bulk_modulus_gpa": 115.827, "shear_modulus_gpa": 48.749, "electronic_dielectric_constant": 4.241, "hse06_gap_between_levels_at_gamma_ev": 2.446, "failures": [], "structure_from_the_learned_potential": {"cubic_cell_side_angstrom": 10.819, "positions_angstrom": {"Hf": [[4.38, 6.959, 4.666], [8.859, 9.013, 10.407], [2.328, 4.406, 5.864], [2.305, 0.095, 6.292], [6.317, 3.179, 0.106]], "In": [[0.246, 3.782, 10.518], [7.428, 7.498, 7.429], [10.035, 9.809, 6.182], [1.261, 5.306, 2.759], [3.169, 2.719, 8.722], [8.86, 3.842, 2.291], [2.59, 7.664, 7.899], [5.073, 5.422, 7.828]], "O": [[0.115, 1.743, 0.704], [3.236, 5.198, 4.019], [3.409, 6.331, 6.449], [7.198, 7.904, 0.308], [9.798, 2.084, 3.149], [9.878, 7.409, 0.732], [1.338, 0.491, 2.637], [4.691, 4.067, 1.34], [3.246, 9.429, 7.245], [8.86, 6.009, 6.743], [6.006, 6.311, 6.013], [9.87, 4.989, 9.128], [0.381, 8.19, 7.034], [2.045, 3.366, 2.247], [7.358, 4.817, 1.111], [3.955, 6.64, 9.27], [2.569, 1.147, 10.166], [4.437, 1.512, 2.344], [0.573, 1.205, 5.453], [3.858, 9.82, 2.042], [4.269, 9.701, 10.043], [6.1, 0.96, 7.83], [5.454, 8.695, 4.38], [6.77, 3.698, 6.651], [5.611, 8.259, 8.082], [3.721, 1.242, 7.248], [6.895, 10.408, 2.81], [1.002, 8.629, 2.044], [9.226, 9.787, 1.522], [5.468, 1.462, 10.638], [7.649, 2.822, 9.304], [1.229, 6.859, 9.264], [7.967, 7.538, 3.035], [2.742, 7.845, 4.054], [2.193, 6.295, 1.069], [9.164, 0.635, 7.246], [10.805, 6.701, 3.78], [0.959, 0.312, 7.866], [3.389, 10.695, 4.591], [6.951, 5.74, 8.679], [9.449, 3.467, 6.633], [7.978, 9.028, 6.174], [9.465, 9.48, 4.135], [9.097, 7.902, 8.753], [10.65, 2.317, 9.107], [7.851, 2.253, 1.256], [0.378, 9.414, 10.19], [2.243, 4.116, 10.011], [0.671, 4.035, 4.486], [0.827, 5.744, 6.45], [2.835, 2.613, 4.715], [8.455, 4.768, 4.07], [4.129, 3.787, 6.91], [1.619, 3.163, 7.272], [7.195, 9.846, 9.53], [5.752, 5.96, 3.438], [5.496, 3.297, 4.383], [4.875, 4.031, 9.576], [4.966, 6.801, 0.76], [9.248, 0.292, 10.148], [5.998, 0.688, 5.164], [10.507, 4.698, 1.444], [1.137, 9.546, 5.123]], "Sn": [[3.899, 3.356, 3.093], [2.171, 9.662, 3.312], [7.442, 9.159, 4.257], [9.32, 0.916, 1.565], [9.909, 8.158, 2.665], [3.985, 0.408, 0.576], [0.579, 0.58, 9.896], [0.999, 2.153, 3.644], [7.817, 0.79, 8.76], [5.479, 8.129, 10.066], [6.716, 6.558, 1.764], [6.711, 4.792, 4.899], [8.261, 4.32, 8.026], [10.448, 6.569, 7.988], [10.716, 2.064, 7.138], [5.09, 10.806, 3.55], [3.662, 5.283, 0.031], [5.363, 2.154, 6.296], [0.992, 7.704, 0.248]], "Zn": [[1.083, 7.494, 5.247], [4.895, 10.235, 8.056], [9.974, 4.966, 5.342]]}}, "structure_relaxed_by_dft": {"cubic_cell_side_angstrom": 10.799, "positions_angstrom": {"Hf": [[4.402, 6.934, 4.63], [8.867, 8.927, 10.354], [2.346, 4.383, 5.867], [2.307, 0.193, 6.261], [6.236, 3.139, 0.113]], "In": [[0.231, 3.811, 10.517], [7.416, 7.458, 7.381], [10.083, 9.838, 6.183], [1.268, 5.294, 2.772], [3.156, 2.708, 8.774], [8.817, 3.768, 2.255], [2.572, 7.692, 7.893], [5.04, 5.464, 7.819]], "O": [[10.481, 1.572, 0.812], [3.258, 5.186, 4.018], [3.423, 6.351, 6.426], [7.241, 7.812, 0.278], [9.683, 2.057, 3.304], [9.925, 7.345, 0.726], [1.54, 0.547, 2.558], [4.674, 4.09, 1.34], [3.207, 9.45, 7.198], [8.852, 5.982, 6.707], [6.017, 6.311, 5.977], [9.836, 4.988, 9.131], [0.403, 8.167, 7.008], [2.034, 3.346, 2.225], [7.349, 4.775, 1.064], [3.942, 6.687, 9.254], [2.408, 1.174, 10.239], [4.51, 1.527, 2.31], [0.571, 1.214, 5.422], [3.953, 9.795, 2.05], [4.147, 9.679, 10.035], [6.079, 0.907, 7.762], [5.519, 8.723, 4.244], [6.789, 3.661, 6.627], [5.628, 8.282, 8.065], [3.722, 1.275, 7.279], [7.104, 10.559, 2.848], [1.043, 8.633, 2.056], [9.251, 9.708, 1.441], [5.233, 1.512, 10.494], [7.602, 2.768, 9.308], [1.225, 6.817, 9.249], [7.975, 7.541, 3.014], [2.779, 7.836, 4.043], [2.202, 6.276, 1.097], [9.076, 0.7, 7.097], [0.004, 6.697, 3.795], [0.903, 0.299, 7.831], [3.454, 10.683, 4.597], [6.935, 5.724, 8.646], [9.468, 3.486, 6.665], [8.044, 8.985, 6.147], [9.499, 9.553, 4.062], [9.078, 7.865, 8.687], [10.666, 2.33, 9.15], [7.631, 2.185, 1.363], [0.461, 9.358, 10.154], [2.238, 4.127, 10.027], [0.686, 4.019, 4.474], [0.854, 5.709, 6.443], [2.838, 2.584, 4.709], [8.456, 4.754, 4.028], [4.136, 3.805, 6.887], [1.641, 3.108, 7.254], [7.078, 9.845, 9.696], [5.777, 5.94, 3.419], [5.491, 3.296, 4.375], [4.86, 4.083, 9.554], [4.962, 6.853, 0.771], [9.276, 0.061, 9.774], [6.044, 0.714, 5.132], [10.484, 4.649, 1.489], [1.168, 9.563, 5.095]], "Sn": [[3.893, 3.337, 3.079], [2.229, 9.656, 3.317], [7.5, 9.145, 4.254], [8.944, 0.769, 1.943], [9.928, 8.131, 2.646], [3.86, 0.416, 0.594], [0.45, 0.568, 9.984], [0.966, 2.135, 3.603], [7.772, 0.737, 8.68], [5.517, 8.227, 10.063], [6.722, 6.516, 1.734], [6.731, 4.767, 4.891], [8.236, 4.291, 8.042], [10.444, 6.536, 7.953], [10.69, 2.046, 7.158], [5.149, 0.011, 3.524], [3.674, 5.329, 0.021], [5.355, 2.165, 6.274], [1.05, 7.695, 0.253]], "Zn": [[1.116, 7.504, 5.24], [4.813, 10.231, 8.043], [9.963, 4.951, 5.318]]}}, "run_times": ["r²SCAN response to a field in our DFT code, 4 runs (96 to 98 atoms): 31 to 39 s each on one H100."]}